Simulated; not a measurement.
{"formula": "Sn3(PO4)F3", "space_group": "R3", "property": "electric field gradients and quadrupole couplings", "method": {"name": "r²SCAN", "program": "dft", "known_error": "In our tests on 74 crystals, 83 quadrupole couplings of various elements lay typically 10% from the measured ones, and within 25% four times in five, though small ones can be far off."}, "notes": ["The gradients are for atoms at rest. Vzz is the tensor's principal value of largest size. A coupling is the size of eQVzz/h, for the isotope's tabulated quadrupole moment Q (Stone, IAEA, INDC(NDS)-0833, 2021). A site's number counts its element's sites in the structure's order.", "Spin–orbit coupling is left out, which can move the gradients at and beside Sn. In our tests it moved some heavy elements' by next to nothing, and Bi's in Bi₂Se₃ by over half.", "The remaining notes are on the crystal's structure and ground state.", "The gap in r²SCAN is typically 20 to 30% too narrow, by our tests."], "values": {"sites": {"Sn": {"Vzz_1e21_V_per_m2": -25.2, "asymmetry": 0.33}, "P": {"Vzz_1e21_V_per_m2": 0.146, "asymmetry": 0.0}, "O1": {"Vzz_1e21_V_per_m2": 7.42, "asymmetry": 0.0, "Vzz_axis": "along c (towards a neighbouring P)", "isotope": "17O", "quadrupole_coupling_size_MHz": 4.59, "highest_NQR_line_MHz": 1.38}, "O2": {"Vzz_1e21_V_per_m2": 9.49, "asymmetry": 0.42, "Vzz_axis": "at 13° to its shortest bond (to P)", "isotope": "17O", "quadrupole_coupling_size_MHz": 5.87, "highest_NQR_line_MHz": 1.71}, "F": {"Vzz_1e21_V_per_m2": 10.6, "asymmetry": 0.22}}}, "structure": {"cell": {"a": 11.954, "c": 4.64}, "sites": [["Sn", "9b", 0.0961, 0.5487, 0], ["P", "3a", 0, 0, 0.8363], ["O", "3a", 0, 0, 0.5009], ["O", "9b", 0.0851, 0.9445, 0.9358], ["F", "9b", 0.1317, 0.3967, 0.0547]], "relaxed_in": "r²SCAN", "starting_structure": "a measured one from the Crystallography Open Database"}, "ground_state": {"method": "r²SCAN", "program": "dft", "energy_above_hull_meV_per_atom": 0, "magnetic_order": "none"}, "notes_on_the_results": {"notes": ["By Löwdin's projections, O1's p orbital along the axis of Vzz holds 1.56 electrons, and the two across it 1.75 each on average; O2's p orbital along the axis of Vzz holds 1.53 electrons, and the two across it 1.78 each on average. These counts move charge from anions to cations, so they compare only between sites with like neighbours, and to about 0.03 electron. They can explain a change of tens of percent in a gradient, but no smaller one."]}, "run_times": {"this_property": ["r²SCAN single point with electric field gradients (11 atoms, 200 k-points): 7 s on 4 vCPUs (AMD EPYC).", "r²SCAN single point (11 atoms, 200 k-points): 10 s on 4 vCPUs (AMD EPYC).", "Together these used 68 vCPU-seconds."]}}